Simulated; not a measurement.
{"formula": "PtSi", "space_group": "Pnma", "property": "thermal expansion", "method": {"name": "harmonic phonons by finite displacements in r²SCAN", "program": "Our DFT code for the forces and phonopy 4.13 for the interpolation, with our own scripts for the force constants and sums", "known_error": "In our tests of r²SCAN, 11 of 136 crystals with a measured structure had an imaginary mode, and in 7 crystals whose lowest mode was at 20i to 73i cm⁻¹, VASP's lay within 9 cm⁻¹ of it."}, "notes": ["The electrons are smeared by 0.15 eV, which weakens any anomaly that comes from the Fermi surface.", "In a metal an imaginary mode can depend on the functional: in our test on a compound without moments, one of about 70i cm⁻¹ in r²SCAN was a real 75 in PBEsol.", "The k-points can move a metal's low modes far: in our tests a denser mesh raised one by half in one metal, and made a large imaginary one real in another.", "The values leave out spin–orbit coupling."], "structure": {"cell": {"a": 5.614, "b": 3.609, "c": 5.955}, "sites": [["Pt", "4c", 0.0065, 0.25, 0.194], ["Si", "4c", 0.3219, 0.25, 0.9176]], "relaxed_in": "r²SCAN", "starting_structure": "a measured one from the Crystallography Open Database"}, "values": {"mean_linear_expansion_at_300_K_1e-6_per_K": null}, "measured": ["The measured linear thermal expansion is 12.9 × 10⁻⁶/K, along c, from room temperature to about 950 K, by x-ray diffraction, on a powder (Geenen et al., 2016). Expansion usually quickens as a crystal warms, so a value that takes in higher temperatures tends to lie above the one at 300 K. In this crystal's measurements the axes have been renamed where needed, so that a, b and c should be those of about 5.58, 3.59 and 5.92 Å. The papers and the calculated cell may name them otherwise."], "ground_state": {"method": "r²SCAN", "program": "our DFT code", "energy_above_hull_meV_per_atom": 0, "magnetic_order": "none"}, "notes_on_the_results": {"notes": ["No expansion was calculated, since the quasi-harmonic approximation needs every phonon to be real.", "There are imaginary modes at 1 of the 8 wavevectors that were calculated. The lowest calculated mode is 29i cm⁻¹ at Γ. It has 96% of its kinetic energy on Pt, and moves the atoms mostly along b. Pt moves furthest. So the crystal, as calculated, would distort at 0 K, unless zero-point motion prevents it. Heat can make such a structure stable, which harmonic phonons can't show."]}, "run_times": {"this_property": ["Our DFT code, r²SCAN single point (8 atoms, 720 k-points): 10 s on 4 vCPUs (AMD EPYC).", "Our DFT code, r²SCAN single point, 32 runs: from 12 s (8 atoms, 720 k-points) to 58 s (16 atoms, 360 k-points) on 16 vCPUs (AMD EPYC), summing to 16 min.", "phonopy, phonon spectrum and thermal properties from given force constants (8 atoms): 2 s on 4 vCPUs (AMD EPYC).", "phonopy, phonon density of states from given force constants (8 atoms): 2 s on 4 vCPUs (AMD EPYC).", "Together these used 4.2 vCPU-hours."]}}